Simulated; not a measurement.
{"formula": "Ag2HgSnTe2S2", "space_group": "C2", "property": "point defect", "of": {"defect": "Al on Sn's site"}, "method": {"name": "r²SCAN+rVV10 supercell at one k-point, searched from several starting structures in PBEsol, corrected for its size, and set against HSE06's band edges", "program": "VASP 6.6.1, with our DFT code for the band edges and the permittivity, and pydefect 0.10.1 for the correction", "known_error": "Twenty-four acceptors' levels were 0.26 eV from measured ones on average, and mostly too deep; formation energies were 0.5 eV off for Schottky and Frenkel pairs, nearly all in halides, and a like calculation of neutral oxygen vacancies was 0.8 eV off."}, "notes": ["Only the nearest neighbours are listed, so longer bonds may be left out.", "The remaining notes are on the crystal's structure and ground state.", "The ground state's two gaps alone don't show whether spin–orbit coupling has inverted the bands.", "r²SCAN+rVV10 puts Cu's and Ag's filled d levels too high, so such a compound's gap is typically 0.6 to 1.1 eV too narrow, and can close."], "caution": "Some of these results are doubtful; see the notes after them.", "structure": {"cell": {"a": 13.695, "b": 6.025, "c": 6.037, "beta": 115.1}, "sites": [["Ag", "4c", 0.247, 0, 0.3164], ["Hg", "2a", 0, 0.5451, 0], ["Sn", "2b", 0, 0.0584, 0.5], ["Te", "4c", 0.1405, 0.7852, 0.8666], ["S", "4c", 0.1143, 0.2687, 0.3588]], "relaxed_in": "r²SCAN+rVV10", "starting_structure": "a calculated one from the Open Quantum Materials Database"}, "values": {"host_band_gap_eV": 0.65, "stable_charges": [0, -1], "transition_levels": [{"charges": "0/-1", "above_valence_band_eV": 0.12, "below_conduction_band_eV": 0.53, "kind": "shallow acceptor"}], "formation_energy_with_fermi_level_at_valence_band_top_eV": {"0": 1.09, "-1": 1.21}, "formation_energy_with_fermi_level_in_mid_gap_eV": 0.88, "growth_for_these_energies": {"favours_the_defect": "most", "chemical_potentials_from_elements_at_0_K_eV": {"Al": -2.62, "Sn": -0.71}, "in_equilibrium_with": ["the phases into which the crystal would decompose, in its place", "elemental Te", "solid Ag₂Te from the Materials Project", "solid SnS₂ from the Materials Project", "solid AgAlS₂ from the Materials Project"]}}, "ground_state": {"method": "r²SCAN+rVV10", "program": "our DFT code", "energy_above_hull_meV_per_atom": 59, "magnetic_order": "none"}, "notes_on_the_results": {"notes": ["Charges from +1 to −1 were calculated, in a supercell of 48 atoms whose images lie 11.4 Å apart. There, at one mean-value k-point, away from Γ, VASP relaxed ten defect structures with PBEsol, and then, with r²SCAN+rVV10, the best at each charge that the defect held. A relaxation stops, often at its first step in the second functional, once it is predicted to gain under 4 meV more in the first or 8 meV in the second, and that gain is counted. One that runs out of steps may have up to 50 meV left. The size correction (after Kumagai and Oba) uses a static permittivity of 13.5 to 17.2 by axis, from our DFT code's perturbation theory with r²SCAN. That functional gives this crystal a direct gap of only 0.26 eV, so the permittivity is a rough one, from a coarse k-mesh that avoids the points of high symmetry.", "Aligned by the mean electrostatic potential, HSE06's valence-band top lies 0.30 eV below r²SCAN+rVV10's, and its conduction-band bottom 0.14 eV above r²SCAN+rVV10's, whose gap is 0.21 eV with the supercell's settings. These values leave out spin–orbit coupling, which narrows the ground state's gap by 0.07 eV. Unless it is said below, a deep level stays put while those edges move, so its depth changes by that edge's shift.", "The level (0/−1) is shallow: no deeper state of its hole was found by a search that began in PBEsol, and a hydrogen-like model with a calculated band mass of 2 free-electron masses binds it by roughly 0.12 eV.", "At a charge of −1, it has 2 S at 2.24 Å and 2 Te at 2.65 Å, where Sn had 2 S at 2.43 Å and 2 Te at 2.77 Å.", "These energies put the crystal 59 meV per atom above its competing phases of other formulas, so it is taken as level with them, which narrows the chemical potentials' range or fixes them.", "At a charge of −1 at least one starting structure didn't settle, or rearranged the whole cell, and is left out.", "With the Fermi level at the valence-band top, the formation energy is 2.66 eV at a charge of +1. By these runs that charge is never stable, and in a larger cell the defect may not keep it.", "No growth is in equilibrium with so unstable a crystal. Its own atoms' chemical potentials are on average 0.06 eV higher than those that are used, and one element's may be many times that, which would shift the formation energies, but not the levels."]}, "run_times": {"this_property": ["Our DFT code, r²SCAN single point, 2 runs (8 atoms): 6 s (48 k-points) and 18 s (200 k-points) on 4 vCPUs (AMD EPYC).", "Our DFT code, r²SCAN single point with band energies (8 atoms, 96 k-points, bands at 194 k-points): 19 s on 16 vCPUs (AMD EPYC).", "Our DFT code, r²SCAN single point with band energies, 3 runs (8 atoms, 96 k-points): from 13 s (bands at 6 k-points) to 19 s (bands at 16 k-points) on 4 vCPUs (AMD EPYC), summing to 48 s.", "Our DFT code, HSE06 single point with band energies, 2 runs (8 atoms, 75 k-points): 2.7 min (bands at 5 k-points) and 2.9 min (bands at 2 k-points) on 16 vCPUs.", "Our DFT code, HSE06 single point (8 atoms, 75 k-points): 60 s on 16 vCPUs (AMD EPYC).", "Our DFT code, r²SCAN single point with band energies (8 atoms, 75 k-points, bands at 4 k-points): 10 s on 4 vCPUs (AMD EPYC 9R45).", "Our DFT code, r²SCAN DFPT permittivity and Born charges with their ground state (8 atoms, 48 k-points): 8.1 min on 4 vCPUs (Intel Xeon 6975P-C).", "Our DFT code, r²SCAN DFPT Γ-point phonons with their ground state (8 atoms, 48 k-points): 46 min on 4 vCPUs (AMD EPYC).", "pydefect, finite-size charge corrections, 9 runs: 2 to 3 s each on 4 vCPUs, summing to 22 s.", "Its runs, timed or not, include those on the perfect crystal, and any on an element, but not those behind its hull of competing phases."]}}